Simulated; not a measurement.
{"formula": "Y6Pt5Ag", "space_group": "Immm", "property": "plasma frequency and Fermi velocity", "method": {"name": "r²SCAN", "program": "The DFT code and BoltzTraP2 26.3.1", "known_error": "In our tests on 28 metals, its plasma frequencies missed the measured ones by 13% in the median and were mostly too high, most of all in the magnets Fe and FeSn, at 1.7 and 2.6 times the measured."}, "notes": ["BoltzTraP2 interpolated the bands from 2428 irreducible k-points. The sums over the Fermi surface are at 300 K, without spin–orbit coupling. The plasma frequency is Drude's, unscreened. All electrons are taken to have one mean free path λ, which isn't calculated. Correlations that make electrons heavier are left out."], "values": {"plasma_frequency_eV": 5.29, "rms_fermi_velocity_1e5_m_per_s": 6.37, "resistivity_times_mean_free_path_1e-16_ohm_m2": 11.8, "lowest_plasma_frequency_eV": 4.87, "highest_plasma_frequency_eV": 5.6, "resistivity_times_mean_free_path_along_best_axis_1e-16_ohm_m2": 10.7, "resistivity_times_mean_free_path_along_worst_axis_1e-16_ohm_m2": 13.9}, "structure": {"cell": {"a": 4.934, "b": 7.022, "c": 14.863}, "sites": [["Y", "4g", 0, 0.2413, 0], ["Y", "8l", 0, 0.2541, 0.3303], ["Pt", "2b", 0, 0.5, 0.5], ["Pt", "4i", 0, 0, 0.1705], ["Pt", "4j", 0.5, 0, 0.3421], ["Ag", "2c", 0.5, 0.5, 0]], "relaxed_in": "r²SCAN", "starting_structure": "a calculated one from the Alexandria database"}, "ground_state": {"method": "r²SCAN", "program": "dft", "energy_above_hull_meV_per_atom": 59, "magnetic_order": "none"}, "notes_on_the_results": {"notes": ["The plasma frequency is 5.60 eV along a, 5.39 along b and 4.87 along c, with a root mean square of 5.29. On their own k-mesh, these sums have 0.57 states per eV and atom at the Fermi level.", "The resistivity times λ is 10.7 × 10⁻¹⁶ Ω m² along a, 11.2 along b and 13.9 along c, with a harmonic mean of 11.8."]}, "run_times": {"this_property": ["r²SCAN single point with band energies, 11 runs (12 atoms, 200 k-points): from 10 s (bands at 65 k-points) to 46 s (bands at 320 k-points) on 16 vCPUs, summing to 5.4 min.", "BoltzTraP2, band interpolation and Boltzmann transport, 5 runs (12 atoms): from 6 s (7 bands, 65 irreducible k-points) to 39 s (8 bands, 2,428 irreducible k-points) on 4 vCPUs (AMD EPYC), summing to 69 s.", "Together these used 90 vCPU-minutes."]}}